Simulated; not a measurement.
{"formula": "Zr6CuBi2", "space_group": "P-62m", "property": "vacancy", "of": {"defect": "Cu vacancy", "charge": 0}, "method": {"name": "r²SCAN supercell, relaxed in a fixed cell", "program": "dft", "known_error": "In 25 pure metals the vacancy's energy was 0.3 eV from the measured one on average and up to 1.1 eV off; no alloy or metallic compound was checked, and of magnetic compounds only two oxides, whose O vacancies were 0.3 and 0.9 eV too high."}, "notes": ["It is in a supercell of 54 atoms that repeats every 10.9 Å.", "In the compound the chemical potential of Cu is at most its element's, and wherever it is lower, the vacancy costs less by as much.", "The values leave out spin–orbit coupling."], "structure": {"cell": {"a": 7.82, "c": 3.814}, "sites": [["Zr", "3f", 0.3965, 0, 0], ["Zr", "3g", 0.7632, 0, 0.5], ["Cu", "1a", 0, 0, 0], ["Bi", "2d", "1/3", "2/3", 0.5]], "relaxed_in": "r²SCAN", "starting_structure": "a calculated one from the Materials Project"}, "values": {"formation_energy_with_its_atom_put_in_its_element_eV": 1.27, "the_same_with_no_atom_moved_eV": 1.95, "element_as": "fcc Cu (space group Fm-3m)", "change_of_net_moment_muB": 0.0}, "ground_state": {"method": "r²SCAN", "program": "dft", "energy_above_hull_meV_per_atom": 0, "magnetic_order": "none"}, "notes_on_the_results": {"notes": ["Relaxing moves the nearest atoms: 9 Zr by between 0.21 Å inwards and 0.16 Å outwards. The distances that shorten by 0.4 Å or more, to under 3.6 Å, are 3 Zr–Zr from 3.81 to 3.28 Å.", "A learned potential (PET-OMat) gave DFT its first guess, and found no other low minimum by pushing the atoms around this vacancy."]}, "run_times": {"this_property": ["The learned potential PET-OMat, relaxations of a supercell with a vacancy (53 atoms, 1 defect position): 33 s on 16 vCPUs (AMD EPYC).", "r²SCAN relaxation in a fixed cell, 2 runs (3×3×3 k-mesh): 83 s (53 atoms, 6 steps) and 91 s (54 atoms, 5 steps) on 16 vCPUs (Intel Xeon).", "r²SCAN single point, 4 runs (53 atoms): from 38 s (3×3×3 k-mesh) to 2.6 min (3×3×3 k-mesh, spin-polarised) on 16 vCPUs (Intel Xeon), summing to 7.2 min.", "r²SCAN single point, 2 runs (9 atoms): 24 s (162 k-points) and 4.5 min (1,050 k-points) on 4 vCPUs (Intel Xeon).", "Together these used 3.2 vCPU-hours.", "Its runs, timed or not, include those on the perfect crystal, but not any shared ones behind its element's energy."]}}